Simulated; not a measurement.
{"formula": "C10H7N3O", "space_group": "P-1", "property": "relaxed structure and formation energy", "method": {"name": "r²SCAN+rVV10", "program": "dft", "known_error": "On molecular and organic crystals with hydrogen in our tests, none with a Hubbard U, it put 14 formation energies 0.1 eV per atom below their measured enthalpies, and made volumes 5% too small, on average. Its competing phases and elements may have used any of our builds. Put on one zero, their energies agreed within 0.13 meV per atom in nine of ten, but about one magnetic run in fifty ended in another state."}, "notes": ["The hull is built from a list of measured and predicted phases of these elements, in the same method. Most of those were relaxed by a learned potential and then loosely by DFT, which in a few left the potential's cell as it was.", "The formation energy leaves out zero-point energy, which matters with so much hydrogen, and in our tests those of compounds rich in N–H bonds lay 0.06 to 0.19 eV per atom below their measured enthalpies.", "The cohesive energy is relative to free atoms, and not to free molecules.", "An organic compound can lie far above the hull and still keep, since its bonds change only over high barriers.", "The groups are judged by their atoms' distances, and leave out bonds to metals.", "A label such as C1 counts that element's sites, in the structure's order.", "The formation energy is relative to graphite, H₂ molecules, O₂ molecules and N₂ molecules.", "Our list of phases has no other structure of this formula, so none was compared.", "In a crystal of molecules, the gap in r²SCAN+rVV10 was typically 35 to 45% narrower than by G₀W₀ in our tests."], "structure": {"cell": {"a": 6.08, "b": 6.934, "c": 10.729, "alpha": 79.97, "beta": 76.6, "gamma": 67.52}, "sites": [["C", "2i", 0.0462, 0.2595, 0.454], ["C", "2i", 0.067, 0.2098, 0.5881], ["C", "2i", 0.0859, 0.3326, 0.2498], ["C", "2i", 0.1023, 0.1239, 0.8479], ["C", "2i", 0.1184, 0.8311, 0.1887], ["C", "2i", 0.1362, 0.7888, 0.318], ["C", "2i", 0.1509, 0.6607, 0.7056], ["C", "2i", 0.2004, 0.3607, 0.1233], ["C", "2i", 0.2892, 0.1633, 0.6254], ["C", "2i", 0.3051, 0.1202, 0.7548], ["H", "2i", 0.1168, 0.0953, 0.9486], ["H", "2i", 0.2788, 0.8228, 0.1164], ["H", "2i", 0.3086, 0.7486, 0.3468], ["H", "2i", 0.3356, 0.5574, 0.8534], ["H", "2i", 0.4468, 0.1611, 0.5526], ["H", "2i", 0.4768, 0.0824, 0.7841], ["H", "2i", 0.4875, 0.6515, 0.7089], ["O", "2i", 0.1757, 0.7075, 0.5766], ["N", "2i", 0.2035, 0.2834, 0.3544], ["N", "2i", 0.2984, 0.3821, 0.018], ["N", "2i", 0.3402, 0.6183, 0.7597]], "relaxed_in": "r²SCAN+rVV10", "before_relaxation": {"source": "a measured one from the Crystallography Open Database", "space_group": "P-1", "cell": {"a": 6.17, "b": 7.105, "c": 10.871, "alpha": 79.49, "beta": 76.17, "gamma": 67.85}, "sites": [["C", "2i", 0.0465, 0.2605, 0.4535], ["C", "2i", 0.0663, 0.2113, 0.5875], ["C", "2i", 0.0856, 0.3311, 0.2512], ["C", "2i", 0.1002, 0.1259, 0.8438], ["C", "2i", 0.1165, 0.83, 0.1914], ["C", "2i", 0.1347, 0.7874, 0.3193], ["C", "2i", 0.1454, 0.6613, 0.7049], ["C", "2i", 0.2003, 0.3595, 0.1241], ["C", "2i", 0.2842, 0.1668, 0.6234], ["C", "2i", 0.3002, 0.1235, 0.7515], ["H", "2i", 0.1121, 0.0973, 0.9313], ["H", "2i", 0.2529, 0.8289, 0.1281], ["H", "2i", 0.2833, 0.7573, 0.3434], ["H", "2i", 0.325, 0.571, 0.839], ["H", "2i", 0.4211, 0.1661, 0.5605], ["H", "2i", 0.4488, 0.092, 0.7761], ["H", "2i", 0.46, 0.65, 0.7131], ["O", "2i", 0.1729, 0.7074, 0.5759], ["N", "2i", 0.2035, 0.283, 0.3546], ["N", "2i", 0.2961, 0.3809, 0.0201], ["N", "2i", 0.3346, 0.6188, 0.7574]]}}, "values": {"formation_energy_eV_per_atom": -0.037, "energy_above_hull_meV_per_atom": 252, "cohesive_energy_eV_per_atom": 5.31, "band_gap_eV": 2.52, "gap_is_direct": false, "least_direct_gap_eV": 2.67, "density_g_per_cm3": 1.52, "volume_Å3_per_atom": 9.64, "magnetic_order": "none", "covalent_groups_of_non_metals_per_formula_unit": {"C10H7N3O": 1}, "dimensions_of_bonding": 0, "is_polar": false, "nearest_neighbours_Å": {"H–N": 1.02, "C–H": 1.08, "C–N": 1.16, "C–O": 1.35, "C–C": 1.39}, "neighbours": {"C1 and C7": "1 N at 1.29 to 1.32 Å, 1 O at 1.35 to 1.39 Å and 1 C at 1.39 to 1.44 Å", "C2": "3 C (2 at 1.40 and 1 at 1.44 Å)", "C3": "1 N at 1.39 Å and 2 C at 1.39 Å", "C4, C5, C6, C9 and C10": "1 H at 1.08 to 1.09 Å and 2 C at 1.39 to 1.40 Å (C–C–C 120 to 121°)", "C8": "1 N at 1.16 Å and 1 C at 1.39 Å (N–C–C 179°)", "H1, H2, H3, H5 and H6": "1 C at 1.08 to 1.09 Å", "H4": "1 N at 1.02 Å, facing 1 N at 1.98 Å (N–H···N 164°)", "H7": "1 N at 1.02 Å, facing 1 N at 2.04 Å (N–H···N 168°)", "O": "2 C at 1.35 and 1.39 Å (106° apart)", "N1": "2 C at 1.29 and 1.39 Å (106° apart)", "N2": "1 C at 1.16 Å", "N3": "2 H at 1.02 Å (120° apart) and 1 C at 1.32 Å"}, "lowest_mixture_of_other_formulas": [{"formula": "C", "share_of_atoms": 0.429}, {"formula": "NH4CH2O2N", "space_group": "Ibam", "share_of_atoms": 0.262, "formation_energy_eV_per_atom": -0.731, "structure_is_from": "the Materials Project"}, {"formula": "NH3", "space_group": "P2_13", "share_of_atoms": 0.191, "formation_energy_eV_per_atom": -0.365, "structure_is_from": "the Materials Project"}, {"formula": "C3H6N6", "space_group": "P2_1/c", "share_of_atoms": 0.119, "formation_energy_eV_per_atom": -0.23}], "energy_above_that_mixture_meV_per_atom": 252}, "measured": ["Measured at 120 K: a = 6.170 Å, b = 7.105 Å, c = 10.871 Å, α = 79.49°, β = 76.17° and γ = 67.85° (Crystal Structure Report Archive 710, 2009; COD 1520362). The relaxed volume is 5.1% smaller. In the measured cell, the relaxed fractional coordinates put every atom but H within 0.05 Å of its measured place, and every H within 0.20 Å. A measured place of H is often rough, above all where it was found with X-rays, which hardly see H and put it too near the atom that it is bonded to.", "Measured: volume 10.15 Å³/atom (120 K, diffraction)."], "notes_on_the_results": {"notes": ["DFT reaches this structure both by itself and after a learned potential has taken the relaxation's first steps. No distortion of lower symmetry was looked for, except any that an order of spins or orbitals brings, so the crystal may be unstable against one.", "Its volume ends 5% smaller than in the measured structure from which it began. The calculation leaves out thermal and zero-point expansion.", "The strongest bonds, judged by their lengths, form separate C₁₀H₇ON₃ groups, and the shortest contact between those is H–N at 1.98 Å. Between atoms other than H it is N–N at 2.97 Å.", "No moments survive from a start with parallel spins.", "The band gap is indirect, from a point near k = (0.35, −0.19, 0.21) to Γ. The least direct gap lies at a point near k = (0.02, 0.13, −0.04). Here k is in the reciprocal axes of the conventional cell."]}, "run_times": {"relaxation_and_ground_state": ["The learned potential PET-MAD, first guess at the structure, which DFT may not use (42 atoms): 23 s on 4 vCPUs (Intel Xeon).", "r²SCAN+rVV10 single point, 2 runs (42 atoms, 24 k-points, spin-polarised): 11 to 15 s each on 16 vCPUs (AMD EPYC).", "r²SCAN+rVV10 relaxation, 5 runs (42 atoms): from 10 s (24 k-points, 2 steps) to 29 s (24 k-points, 15 steps) on 16 vCPUs (AMD EPYC), summing to 91 s.", "r²SCAN+rVV10 single point with band energies, 3 runs (42 atoms, 24 k-points): from 8 s (bands at 37 k-points) to 19 s (bands at 114 k-points) on 16 vCPUs (AMD EPYC), summing to 36 s.", "Together these used 42 vCPU-minutes."]}}